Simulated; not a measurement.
{"formula": "C10H15NO2", "space_group": "P-1", "property": "relaxed structure and formation energy", "method": {"name": "r²SCAN+rVV10", "program": "dft", "known_error": "On molecular and organic crystals with hydrogen in our tests, none with a Hubbard U, it put 14 formation energies 0.1 eV per atom below their measured enthalpies, and made volumes 5% too small, on average. Its competing phases and elements may have used any of our builds. Put on one zero, their energies agreed within 0.13 meV per atom in nine of ten, but about one magnetic run in fifty ended in another state."}, "notes": ["A learned potential took the relaxation's first steps, and DFT finished it. No distortion of lower symmetry was looked for, except any that an order of spins or orbitals brings, so the crystal may be unstable against one.", "The hull is built from a list of measured and predicted phases of these elements, in the same method. Most of those were relaxed by a learned potential and then loosely by DFT, which in a few left the potential's cell as it was.", "The formation energy leaves out zero-point energy, which matters with so much hydrogen.", "The cohesive energy is relative to free atoms, and not to free molecules.", "An organic compound can lie far above the hull and still keep, since its bonds change only over high barriers.", "The groups are judged by their atoms' distances, and leave out bonds to metals.", "A label such as C1 counts that element's sites, in the structure's order.", "The formation energy is relative to graphite, H₂ molecules, O₂ molecules and N₂ molecules.", "Our list of phases has no other structure of this formula, so none was compared.", "In a crystal of molecules, the gap in r²SCAN+rVV10 was typically 35 to 45% narrower than by G₀W₀ in our tests."], "structure": {"cell": {"a": 6.839, "b": 8.54, "c": 8.847, "alpha": 70.29, "beta": 72.46, "gamma": 80.49}, "sites": [["C", "2i", 0.0197, 0.2424, 0.1299], ["C", "2i", 0.0437, 0.9066, 0.7161], ["C", "2i", 0.072, 0.7535, 0.0048], ["C", "2i", 0.2628, 0.8265, 0.973], ["C", "2i", 0.2767, 0.6496, 0.2543], ["C", "2i", 0.2745, 0.9229, 0.6667], ["C", "2i", 0.3186, 0.6796, 0.4007], ["C", "2i", 0.3387, 0.9528, 0.8053], ["C", "2i", 0.3495, 0.4733, 0.2466], ["C", "2i", 0.3627, 0.7781, 0.0924], ["H", "2i", -0.0045, 0.8915, 0.615], ["H", "2i", 0.0331, 0.6419, 0.8369], ["H", "2i", 0.0363, 0.9788, 0.2596], ["H", "2i", 0.1865, 0.2427, 0.0816], ["H", "2i", 0.2433, 0.5903, 0.5174], ["H", "2i", 0.2631, 0.806, 0.404], ["H", "2i", 0.2772, 0.3826, 0.364], ["H", "2i", 0.2756, 0.0775, 0.8127], ["H", "2i", 0.3134, 0.4517, 0.1435], ["H", "2i", 0.3181, 0.0265, 0.5524], ["H", "2i", 0.3568, 0.8095, 0.6408], ["H", "2i", 0.4842, 0.6648, 0.3862], ["H", "2i", 0.5058, 0.9536, 0.7761], ["H", "2i", 0.5081, 0.8257, 0.0744], ["H", "2i", 0.5161, 0.4575, 0.2263], ["O", "2i", 0.0512, 0.6708, 0.2912], ["O", "2i", 0.1925, 0.3913, 0.7944], ["N", "2i", 0.0253, 0.326, 0.8419]], "relaxed_in": "r²SCAN+rVV10", "before_relaxation": {"source": "a measured one from the Crystallography Open Database", "space_group": "P-1", "cell": {"a": 6.895, "b": 8.77, "c": 8.983, "alpha": 69.55, "beta": 72.9, "gamma": 80.67}, "sites": [["C", "2i", 0.0185, 0.2452, 0.1266], ["C", "2i", 0.0437, 0.9024, 0.7206], ["C", "2i", 0.07, 0.7528, 0.0079], ["C", "2i", 0.2607, 0.8243, 0.9766], ["C", "2i", 0.2723, 0.6494, 0.2567], ["C", "2i", 0.2721, 0.9197, 0.6732], ["C", "2i", 0.3156, 0.6794, 0.4004], ["C", "2i", 0.3346, 0.9497, 0.8101], ["C", "2i", 0.34, 0.4762, 0.2536], ["C", "2i", 0.3599, 0.7744, 0.0948], ["H", "2i", 0.0046, 0.8901, 0.628], ["H", "2i", 0.0288, 0.6536, 0.8444], ["H", "2i", 0.0296, 0.9976, 0.2578], ["H", "2i", 0.1687, 0.2421, 0.087], ["H", "2i", 0.2436, 0.6029, 0.5038], ["H", "2i", 0.269, 0.7914, 0.3988], ["H", "2i", 0.2726, 0.3984, 0.358], ["H", "2i", 0.2791, 0.0594, 0.8162], ["H", "2i", 0.3033, 0.4598, 0.1631], ["H", "2i", 0.3095, 0.0119, 0.5703], ["H", "2i", 0.3458, 0.8191, 0.6533], ["H", "2i", 0.4622, 0.663, 0.3911], ["H", "2i", 0.4848, 0.9482, 0.7824], ["H", "2i", 0.4855, 0.818, 0.0765], ["H", "2i", 0.4877, 0.4588, 0.2378], ["O", "2i", 0.0492, 0.6737, 0.2909], ["O", "2i", 0.1915, 0.3926, 0.793], ["N", "2i", 0.0261, 0.3249, 0.8407]]}}, "values": {"formation_energy_eV_per_atom": -0.126, "energy_above_hull_meV_per_atom": 249, "cohesive_energy_eV_per_atom": 4.51, "band_gap_eV": 2.69, "gap_is_direct": false, "least_direct_gap_eV": 2.72, "density_g_per_cm3": 1.3, "volume_Å3_per_atom": 8.26, "magnetic_order": "none", "covalent_groups_of_non_metals_per_formula_unit": {"C10H15NO2": 1}, "dimensions_of_bonding": 0, "is_polar": false, "nearest_neighbours_Å": {"C–H": 1.08, "O–N": 1.25, "C–N": 1.31, "C–C": 1.34, "C–O": 1.47}, "neighbours": {"C1, C2, C6 and C8": "2 H at 1.09 to 1.10 Å (106 to 107° apart) and 2 C at 1.49 to 1.53 Å (C–C–C 110 to 113°)", "C3": "1 N at 1.31 Å and 2 C at 1.45 and 1.49 Å", "C4": "3 C (1 at 1.34, 1 at 1.45 and 1 at 1.51 Å)", "C5": "1 O at 1.47 Å and 3 C (1 at 1.50 and 2 at 1.52 Å)", "C7 and C9": "3 H at 1.09 Å and 1 C at 1.52 Å", "C10": "1 H at 1.08 Å and 2 C at 1.34 and 1.50 Å (C–C–C 120°)", "H1, H2, H3, H4, H5, H6, H7, H8, H9, H10, H11, H12, H13, H14 and H15": "1 C at 1.08 to 1.10 Å", "O1": "1 N at 1.42 Å and 1 C at 1.47 Å (N–O–C 114°)", "O2": "1 N at 1.25 Å", "N": "2 O at 1.25 and 1.42 Å and 1 C at 1.31 Å"}, "lowest_mixture_of_other_formulas": [{"formula": "CH4", "space_group": "I-43m", "share_of_atoms": 0.357, "formation_energy_eV_per_atom": -0.258, "structure_is_from": "the Materials Project"}, {"formula": "C", "share_of_atoms": 0.286}, {"formula": "NH3·H2O", "space_group": "Pbca", "share_of_atoms": 0.25, "formation_energy_eV_per_atom": -0.675}, {"formula": "H2O", "space_group": "R-3", "share_of_atoms": 0.107, "formation_energy_eV_per_atom": -1.067, "structure_is_from": "the Materials Project"}], "energy_above_that_mixture_meV_per_atom": 249}, "measured": ["Measured at 100 K: a = 6.895 Å, b = 8.770 Å, c = 8.983 Å, α = 69.55°, β = 72.90° and γ = 80.67° (Journal of the American Chemical Society, 2010; COD 4102644). The relaxed volume is 4.7% smaller. In the measured cell, the relaxed fractional coordinates put every atom but H within 0.09 Å of its measured place, and every H within 0.21 Å. A measured place of H is often rough, above all where it was found with X-rays, which hardly see H and put it too near the atom that it is bonded to."], "notes_on_the_results": {"notes": ["The strongest bonds, judged by their lengths, form separate C₁₀H₁₅O₂N groups, and the shortest contact between those is H–H at 2.24 Å. Between atoms other than H it is C–O at 3.33 Å.", "No moments survive from a start with parallel spins.", "The band gap is indirect, from the zone-boundary point k = (0, 0.5, 0.5) to the zone-boundary point k = (0.5, 0.5, 0.5). The least direct gap lies at the zone-boundary point k = (0, 0.5, 0.5). Here k is in the reciprocal axes of the conventional cell."]}, "run_times": {"relaxation_and_ground_state": ["The learned potential PET-MAD, first guess at the structure, which DFT may not use (56 atoms): 49 s on 4 vCPUs (AMD EPYC).", "r²SCAN+rVV10 single point (56 atoms, 24 k-points, spin-polarised): 11 s on 16 vCPUs (AMD EPYC).", "r²SCAN+rVV10 relaxation, 2 runs (56 atoms): 13 s (96 k-points, 2 steps) and 20 s (24 k-points, 15 steps) on 16 vCPUs (AMD EPYC).", "r²SCAN+rVV10 single point with band energies, 3 runs (56 atoms, 24 k-points): from 7 s (bands at 30 k-points) to 16 s (bands at 93 k-points) on 16 vCPUs (AMD EPYC), summing to 31 s.", "Together these used 23 vCPU-minutes."]}}